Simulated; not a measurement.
{"formula": "BaCaAgF7", "space_group": "P2_1/c", "property": "orbital make-up of the electronic states", "method": {"name": "r²SCAN, with Löwdin's projections of the states", "program": "our DFT code", "known_error": "In our tests on 61 crystals, our DFT code and VASP agreed within 0.05 eV on a centre and 1 point on a share nine times in ten, but another choice of orbitals often changes a share by 10 to 60% of itself, and typically moves a centre by 0.1 eV, or by 0.3 for an early metal's d and 0.7 for a metal's p."}, "notes": ["Our DFT code projects the states on free atoms' orbitals, made orthogonal by Löwdin's method, and our own script averages over energy, so counts and shares are approximate.", "A shell's centre is the mean energy of the middle 80% of its filled states, over all its element's atoms, and its marks are the means around their 10% and 90% points. Its count includes its share of the bonds, so a formally empty shell has one too.", "What a shell has below the lowest energy that is counted, as in the 2s bands of N, O and F, is left out, so its count can be short.", "Energies are from the valence-band top, and states are counted down to −12 eV, or −17 for Ba 5p. A shell may have gaps between its marks, so its centre is a mean and needn't be a level. Weight in a distant band can pull a mark far out, and the centre too.", "The shares of the highest filled and the lowest empty state are means over any states that are degenerate with them. Those within 0.3 eV can differ, since a flatter band nearby can outweigh that state.", "The rest of the states lies in shells that aren't named, such as most elements' outer s, or in no orbital, as between the atoms. Most metals' empty p shells aren't projected on, so their neighbours' counts and shares take in part of that weight.", "The empty d shells of Ba and Ca are projected on for the shares, and not for the counts.", "The d shells of Ba and Ca are wide enough to take in part of the neighbours' states, so their weight in the filled states can be too high.", "These states are calculated without spin–orbit coupling, which would split Ba 5p.", "The remaining notes are on the crystal's structure and ground state.", "r²SCAN can choose the wrong magnetic order, or give one to a crystal that really has none."], "caution": "The crystal's structure or ground state is in some doubt; see the notes after the results.", "values": {"filled_shells": {"Ag 4d": {"electrons_per_atom": 8.9, "centre_eV": -3.54, "lower_mark_eV": -5.4, "upper_mark_eV": -0.7}, "Ba 5p": {"electrons_per_atom": 5.9, "centre_eV": -9.08, "lower_mark_eV": -9.2, "upper_mark_eV": -8.2}, "F 2p": {"electrons_per_atom": 5.7, "centre_eV": -2.14, "lower_mark_eV": -4.2, "upper_mark_eV": -0.8}}, "shares_within_0.3_eV_of_the_valence_band_top_percent": {"F 2p": 62, "Ag 4d": 35, "the rest": 2}, "shares_within_0.3_eV_of_the_conduction_band_bottom_percent": {"F 2p": 50, "Ag 4d": 47, "Ba 5d": 1, "the rest": 2}, "shares_of_the_highest_filled_state_percent": {"F 2p": 62, "Ag 4d": 35, "the rest": 2}, "shares_of_the_lowest_empty_state_percent": {"F 2p": 49, "Ag 4d": 48, "Ba 5d": 1, "the rest": 3}}, "structure": {"cell": {"a": 5.693, "b": 10.957, "c": 9.591, "beta": 91.37}, "sites": [["Ag", "4e", 0.1944, 0.1558, 0.2957], ["Ba", "4e", 0.2743, 0.6525, 0.5224], ["Ca", "4e", 0.2943, 0.072, 0.6409], ["F", "4e", 0.0017, 0.1941, 0.7239], ["F", "4e", 0.0835, 0.0536, 0.1269], ["F", "4e", 0.1113, 0.6088, 0.1021], ["F", "4e", 0.2844, 0.2387, 0.4829], ["F", "4e", 0.3442, 0.4925, 0.8994], ["F", "4e", 0.4125, 0.0169, 0.8519], ["F", "4e", 0.4958, 0.2455, 0.2245]], "relaxed_in": "r²SCAN", "starting_structure": "a calculated one from the Materials Project"}, "ground_state": {"method": "r²SCAN", "program": "our DFT code", "energy_above_hull_meV_per_atom": 48, "magnetic_order": "antiferromagnetic"}, "notes_on_the_results": {"notes": ["The highest energy at which Ba 5p holds most of the states is −8.90 eV, and the next band begins 3.10 eV above that.", "The remaining notes are on the crystal's structure and ground state.", "The crystal's relaxation moved far from the starting structure.", "Without a U, the gap in r²SCAN of a compound with moments on an open d shell can be several times too narrow."]}, "run_times": {"this_property": ["Our DFT code, r²SCAN single point with density of states, 2 runs (40 atoms, 45 k-points, 300-point k-mesh for the density of states, spin-polarised): 8.9 to 10 min each on 16 vCPUs (AMD EPYC).", "Of these, the runs added for the analysis of the shells (methods run: r²SCAN) used 2.8 vCPU-hours.", "Of these, the runs added for the analysis of the band edges (methods run: r²SCAN) used 2.4 vCPU-hours.", "A calculation may also rest on runs that weren't added for it."]}}